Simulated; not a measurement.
{"formula": "YAg3Sc2Se6", "space_group": "C2/m", "property": "orbital make-up of the electronic states", "method": {"name": "r²SCAN, with Löwdin's projections of the states", "program": "our DFT code", "known_error": "In our tests on 61 crystals, our DFT code and VASP agreed within 0.05 eV on a centre and 1 point on a share nine times in ten, but another choice of orbitals often changes a share by 10 to 60% of itself, and typically moves a centre by 0.1 eV, or by 0.3 for an early metal's d and 0.7 for a metal's p."}, "notes": ["Our DFT code projects the states on free atoms' orbitals, made orthogonal by Löwdin's method, and our own script averages over energy, so counts and shares are approximate.", "A shell's centre is the mean energy of the middle 80% of its filled states, over all its element's atoms, and its marks are the means around their 10% and 90% points. Its count includes its share of the bonds, so a formally empty shell has one too.", "The shares of the highest filled and the lowest empty state are means over any states that are degenerate with them. Those within 0.3 eV can differ, since a flatter band nearby can outweigh that state.", "The rest of the states lies in shells that aren't named, such as most elements' outer s, or in no orbital, as between the atoms. Most metals' empty p shells aren't projected on, so their neighbours' counts and shares take in part of that weight.", "The d shells of Y and Sc are wide enough to take in part of the neighbours' states, so their weight in the filled states can be too high.", "These states are calculated without spin–orbit coupling, which would split Se 4p.", "The remaining notes are on the crystal's structure and ground state.", "r²SCAN puts Cu's and Ag's filled d levels too high, so such a compound's gap is typically 0.6 to 1.1 eV too narrow, and can close."], "values": {"filled_shells": {"Ag 4d": {"electrons_per_atom": 9.9, "centre_eV": -3.21, "lower_mark_eV": -4.1, "upper_mark_eV": -1.6}, "Y 4d": {"electrons_per_atom": 1.8, "centre_eV": null, "lower_mark_eV": null, "upper_mark_eV": -1.0}, "Sc 3d": {"electrons_per_atom": 1.6, "centre_eV": null, "lower_mark_eV": null, "upper_mark_eV": -0.9}, "Se 4p": {"electrons_per_atom": 4.8, "centre_eV": -2.66, "lower_mark_eV": -4.4, "upper_mark_eV": -0.8}}, "shares_within_0.3_eV_of_the_valence_band_top_percent": {"Se 4p": 76, "Ag 4d": 18, "Sc 3d": 3, "Y 4d": 1, "the rest": 3}, "shares_within_0.3_eV_of_the_conduction_band_bottom_percent": {"Sc 3d": 69, "Y 4d": 14, "Se 4p": 6, "Ag 4d": 1, "the rest": 10}, "shares_of_the_highest_filled_state_percent": {"Se 4p": 82, "Ag 4d": 17, "the rest": 2}, "shares_of_the_lowest_empty_state_percent": {"Sc 3d": 66, "Y 4d": 15, "Se 4p": 5, "Ag 4d": 3, "the rest": 12}}, "structure": {"cell": {"a": 6.938, "b": 12.028, "c": 6.929, "beta": 109.3}, "sites": [["Ag", "2a", 0, 0, 0], ["Ag", "4g", 0, 0.3396, 0], ["Y", "2d", 0, 0.5, 0.5], ["Sc", "4h", 0, 0.1681, 0.5], ["Se", "4i", 0.2307, 0, 0.7355], ["Se", "8j", 0.249, 0.1733, 0.2651]], "relaxed_in": "r²SCAN", "starting_structure": "a calculated one from the Alexandria database"}, "ground_state": {"method": "r²SCAN", "program": "our DFT code", "energy_above_hull_meV_per_atom": 42, "magnetic_order": "none"}, "notes_on_the_results": {"notes": ["Part of Y 4d lies far down, among the s bands, which pull its lower mark down to −11.8 eV, and can pull its centre too, which comes out at −3.67 eV, so neither is given as a value.", "Part of Sc 3d lies far down, among the s bands, which pull its lower mark down to −8.5 eV, and can pull its centre too, which comes out at −2.67 eV, so neither is given as a value.", "Energies are from the valence-band top, and states are counted down to −12 eV, or −17 for Y 4d, Sc 3d and Se 4p. A shell may have gaps between its marks, so its centre is a mean and needn't be a level. Weight in a distant band can pull a mark far out, and the centre too."]}, "run_times": {"this_property": ["Our DFT code, r²SCAN single point with density of states (12 atoms, 100 k-points, 900-point k-mesh for the density of states): 41 s on 16 vCPUs (AMD EPYC)."]}}